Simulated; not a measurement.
{"formula": "Ag2GaAl3", "space_group": "P2_1/m", "property": "relaxed structure and formation energy", "method": {"name": "r²SCAN", "program": "dft", "known_error": "On alloys and other crystals with few anions or none in our tests, it missed measured formation enthalpies by 0.05 eV per atom and volumes by 1.5% on average. Its competing phases and elements may have used any of our builds. Put on one zero, their energies agreed within 0.13 meV per atom in nine of ten, but about one magnetic run in fifty ended in another state."}, "notes": ["The hull is built from a list of measured and predicted phases of these elements, in the same method. Most of those were relaxed by a learned potential and then loosely by DFT, which in a few left the potential's cell as it was.", "In our tests the cohesive energies of 22 transition metals missed by 0.4 eV per atom on average, and a compound carries its elements' errors in proportion.", "The states at the Fermi level are averaged over about 0.1 eV.", "A label such as Ag1 counts that element's sites, in the structure's order.", "The formation energy is relative to fcc Ag, α-Ga and fcc Al.", "Our list of phases has no other structure of this formula, so none was compared."], "structure": {"cell": {"a": 6.416, "b": 4.144, "c": 8.145, "beta": 90.94}, "sites": [["Ag", "2e", 0.0408, 0.25, 0.1184], ["Ag", "2e", 0.7522, 0.25, 0.3711], ["Ga", "2e", 0.5996, 0.25, 0.67], ["Al", "2e", 0.1633, 0.25, 0.4312], ["Al", "2e", 0.2378, 0.25, 0.8379], ["Al", "2e", 0.4547, 0.25, 0.1263]], "relaxed_in": "r²SCAN", "before_relaxation": {"source": "a calculated one from the Alexandria database", "space_group": "P2_1/m", "cell": {"a": 6.472, "b": 4.165, "c": 8.252, "beta": 91.62}, "sites": [["Ag", "2e", 0.0473, 0.25, 0.1217], ["Ag", "2e", 0.7475, 0.25, 0.3689], ["Ga", "2e", 0.6031, 0.25, 0.673], ["Al", "2e", 0.1583, 0.25, 0.4362], ["Al", "2e", 0.2307, 0.25, 0.8383], ["Al", "2e", 0.4616, 0.25, 0.119]]}}, "values": {"formation_energy_eV_per_atom": 0.067, "energy_above_hull_meV_per_atom": 96, "cohesive_energy_eV_per_atom": 3.16, "band_gap_eV": 0.0, "states_at_fermi_level_per_eV_per_atom": 0.26, "unenhanced_sommerfeld_coefficient_mJ_per_K2_per_mol_of_atoms": 0.61, "density_g_per_cm3": 5.62, "volume_Å3_per_atom": 18.04, "magnetic_order": "none", "dimensions_of_bonding": 3, "is_polar": false, "nearest_neighbours_Å": {"Ag–Al": 2.63, "Ag–Ga": 2.64}, "neighbours": {"Ag1": "5 Al at 2.63 to 2.76 Å and 3 Ag (1 at 2.79 and 2 at 2.87 Å)", "Ag2": "3 Ga (1 at 2.64 and 2 at 3.08 Å), 6 Al (3 at 2.67, 2 at 2.68 and 1 at 2.74 Å) and 1 Ag at 2.79 Å", "Ga": "3 Ag (1 at 2.64 and 2 at 3.08 Å) and 5 Al (2 at 2.68 and 3 at 2.71 Å)", "Al1": "4 Ag (1 at 2.65 and 3 at 2.67 Å), 2 Ga at 2.71 Å and 3 Al (1 at 3.13 and 2 at 3.16 Å)", "Al2": "5 Ag (1 at 2.63, 2 at 2.68 and 2 at 2.76 Å), 3 Al (1 at 2.71 and 2 at 2.87 Å) and 1 Ga at 2.71 Å", "Al3": "2 Ag at 2.66 and 2.74 Å, 2 Ga at 2.68 Å and 6 Al at 2.71 to 3.13 Å"}, "shortest_distances_of_other_pairs_Å": {"Ga–Ga": 3.67}, "lowest_mixture_of_other_formulas": [{"formula": "AgAl", "space_group": "Pmmn", "share_of_atoms": 0.667, "formation_energy_eV_per_atom": -0.043, "structure_is_from": "Alexandria"}, {"formula": "Al", "share_of_atoms": 0.167}, {"formula": "Ga", "share_of_atoms": 0.167}], "energy_above_that_mixture_meV_per_atom": 96}, "notes_on_the_results": {"notes": ["DFT reaches this structure both by itself and after a learned potential has taken the relaxation's first steps. No distortion of lower symmetry was looked for, except any that an order of spins or orbitals brings, so the crystal may be unstable against one.", "No lower state came from starting with parallel spins."]}, "run_times": {"relaxation_and_ground_state": ["The learned potential PET-MAD, first guess at the structure, which DFT may not use (12 atoms): 19 s on 4 vCPUs (AMD EPYC).", "r²SCAN single point, 3 runs (12 atoms): from 11 s to 24 s (both of those: 48 k-points, spin-polarised) on 4 vCPUs (Intel Xeon), summing to 50 s.", "r²SCAN single point, 3 runs (12 atoms): from 8 s to 18 s (both of those: 144 k-points, spin-polarised, light settings) on 16 vCPUs (Intel Xeon), summing to 41 s.", "r²SCAN relaxation, 4 runs (12 atoms): from 16 s (80 k-points, 10 steps) to 31 s (400 k-points, 7 steps) on 16 vCPUs (Intel Xeon), summing to 83 s.", "r²SCAN single point with band energies (12 atoms, 200 k-points, bands at 276 k-points): 17 s on 16 vCPUs (Intel Xeon).", "Together these used 42 vCPU-minutes."]}}